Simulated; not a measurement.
{"formula": "Ca9Ga10Nb2Si6O42", "space_group": "P1", "property": "orbital make-up of the electronic states", "method": {"name": "r²SCAN, with Löwdin's projections of the states", "program": "our DFT code", "known_error": "In our tests on 61 crystals, our DFT code and VASP agreed within 0.05 eV on a centre and 1 point on a share nine times in ten, but another choice of orbitals often changes a share by 10 to 60% of itself, and typically moves a centre by 0.1 eV, or by 0.3 for an early metal's d and 0.7 for a metal's p."}, "notes": ["Our DFT code projects the states on free atoms' orbitals, made orthogonal by Löwdin's method, and our own script averages over energy, so counts and shares are approximate.", "A shell's centre is the mean energy of the middle 80% of its filled states, over all its element's atoms, and its marks are the means around their 10% and 90% points. Its count includes its share of the bonds, so a formally empty shell has one too.", "What a shell has below the lowest energy that is counted, as in the 2s bands of N, O and F, is left out, so its count can be short.", "Energies are from the valence-band top, and states are counted down to −12 eV, or −17 for Ga 4s. A shell may have gaps between its marks, so its centre is a mean and needn't be a level. Weight in a distant band can pull a mark far out, and the centre too.", "The shares of the highest filled and the lowest empty state are means over any states that are degenerate with them. Those within 0.3 eV can differ, since a flatter band nearby can outweigh that state.", "The rest of the states lies in shells that aren't named, such as most elements' outer s, or in no orbital, as between the atoms. Most metals' empty p shells aren't projected on, so their neighbours' counts and shares take in part of that weight.", "The empty d shell of Ca is projected on for the shares, and not for the counts.", "The d shell of Ca is wide enough to take in part of the neighbours' states, so its weight in the filled states can be too high.", "The remaining notes are on the crystal's structure and ground state.", "Where the moments lie on non-metals, the gap in r²SCAN can be far narrower than a hybrid functional's.", "r²SCAN can choose the wrong magnetic order, or give one to a crystal that really has none."], "caution": "The crystal's structure or ground state is in some doubt; see the notes after the results.", "values": {"filled_shells": {"Ga 4s": {"electrons_per_atom": 0.5, "centre_eV": -5.53, "lower_mark_eV": -6.8, "upper_mark_eV": -3.2}, "Ga 4p": {"electrons_per_atom": 0.8, "centre_eV": -3.4, "lower_mark_eV": -5.1, "upper_mark_eV": -1.6}, "Nb 4d": {"electrons_per_atom": 2.5, "centre_eV": -3.41, "lower_mark_eV": -5.1, "upper_mark_eV": -1.4}, "Si 3p": {"electrons_per_atom": 0.9, "centre_eV": -3.69, "lower_mark_eV": -5.2, "upper_mark_eV": -1.8}, "O 2p": {"electrons_per_atom": 5.1, "centre_eV": -2.08, "lower_mark_eV": -4.8, "upper_mark_eV": -0.4}}, "shares_within_0.3_eV_of_the_valence_band_top_percent": {"O 2p": 95, "Ca 3d": 1, "the rest": 2}, "shares_within_0.3_eV_of_the_conduction_band_bottom_percent": {"O 2p": 94, "Ca 3d": 2, "Ga 4p": 1, "the rest": 3}, "shares_of_the_highest_filled_state_percent": {"O 2p": 96, "Ca 3d": 1, "the rest": 2}, "shares_of_the_lowest_empty_state_percent": {"O 2p": 94, "Ca 3d": 2, "Ga 4p": 1, "the rest": 3}, "other_spins_edge_below_the_valence_band_top_eV": 0.01, "other_spins_edge_above_the_conduction_band_bottom_eV": 3.34, "top_and_bottom_have_opposite_spins": false}, "structure": {"cell": {"a": 9.464, "b": 9.49, "c": 9.509, "alpha": 94.72, "beta": 94.4, "gamma": 94.84}, "sites": [["Ca", "1a", 0, 0, 0], ["Ca", "1a", 0.0021, 0.4243, 0.5751], ["Ca", "1a", 0.2456, 0.0888, 0.6752], ["Ca", "1a", 0.3199, 0.768, 0.9031], ["Ca", "1a", 0.3378, 0.3413, 0.3252], ["Ca", "1a", 0.5711, 0.4226, 0.0058], ["Ca", "1a", 0.6581, 0.1021, 0.2461], ["Ca", "1a", 0.6821, 0.6664, 0.6537], ["Ca", "1a", 0.9142, 0.747, 0.3391], ["Ga", "1a", 0.1821, 0.6058, 0.172], ["Ga", "1a", 0.1938, 0.371, 0.9404], ["Ga", "1a", 0.274, 0.7068, 0.5257], ["Ga", "1a", 0.284, 0.9559, 0.2718], ["Ga", "1a", 0.5208, 0.6963, 0.2829], ["Ga", "1a", 0.6074, 0.0319, 0.8651], ["Ga", "1a", 0.6095, 0.2871, 0.6055], ["Ga", "1a", 0.8642, 0.0314, 0.6088], ["Ga", "1a", 0.9408, 0.6175, 0.9459], ["Ga", "1a", 0.947, 0.3679, 0.1923], ["Nb", "1a", 0.5297, 0.9507, 0.5309], ["Nb", "1a", 0.8568, 0.2832, 0.8584], ["Si", "1a", 0.0087, 0.7636, 0.6735], ["Si", "1a", 0.0498, 0.1269, 0.3731], ["Si", "1a", 0.3382, 0.1011, 0.0068], ["Si", "1a", 0.3751, 0.4713, 0.6982], ["Si", "1a", 0.6755, 0.4308, 0.3401], ["Si", "1a", 0.6987, 0.7985, 0.055], ["O", "1a", 0.0237, 0.2935, 0.3531], ["O", "1a", 0.0285, 0.1125, 0.5421], ["O", "1a", 0.0399, 0.3727, 0.8101], ["O", "1a", 0.0823, 0.6693, 0.5494], ["O", "1a", 0.1164, 0.8723, 0.7758], ["O", "1a", 0.133, 0.6359, 0.9812], ["O", "1a", 0.166, 0.7914, 0.2832], ["O", "1a", 0.2126, 0.4125, 0.1311], ["O", "1a", 0.2182, 0.176, 0.913], ["O", "1a", 0.2213, 0.1172, 0.3602], ["O", "1a", 0.243, 0.979, 0.0818], ["O", "1a", 0.2687, 0.3756, 0.5817], ["O", "1a", 0.3015, 0.6106, 0.3554], ["O", "1a", 0.324, 0.8979, 0.5476], ["O", "1a", 0.3567, 0.4417, 0.8635], ["O", "1a", 0.3581, 0.6413, 0.6874], ["O", "1a", 0.3902, 0.7152, 0.1316], ["O", "1a", 0.4129, 0.0064, 0.8854], ["O", "1a", 0.4456, 0.2041, 0.1157], ["O", "1a", 0.473, 0.9654, 0.3239], ["O", "1a", 0.4832, 0.1337, 0.6226], ["O", "1a", 0.5451, 0.4542, 0.6813], ["O", "1a", 0.5507, 0.5048, 0.2499], ["O", "1a", 0.5515, 0.7488, 0.4736], ["O", "1a", 0.5783, 0.6886, 0.9634], ["O", "1a", 0.5804, 0.3071, 0.4127], ["O", "1a", 0.6195, 0.9023, 0.7126], ["O", "1a", 0.6527, 0.224, 0.8806], ["O", "1a", 0.6813, 0.9664, 0.0322], ["O", "1a", 0.693, 0.7803, 0.2236], ["O", "1a", 0.7104, 0.0454, 0.4821], ["O", "1a", 0.7516, 0.3386, 0.2189], ["O", "1a", 0.7807, 0.5372, 0.4477], ["O", "1a", 0.8012, 0.3014, 0.6535], ["O", "1a", 0.8068, 0.4648, 0.9453], ["O", "1a", 0.8623, 0.7791, 0.0164], ["O", "1a", 0.8757, 0.0768, 0.8004], ["O", "1a", 0.8869, 0.8379, 0.579], ["O", "1a", 0.9156, 0.6434, 0.7502], ["O", "1a", 0.9479, 0.236, 0.0389], ["O", "1a", 0.9562, 0.0095, 0.2657], ["O", "1a", 0.9861, 0.5588, 0.2031]], "relaxed_in": "r²SCAN", "starting_structure": "a calculated one from the Materials Project"}, "ground_state": {"method": "r²SCAN", "program": "our DFT code", "energy_above_hull_meV_per_atom": 47, "magnetic_order": "ferromagnetic", "kind_of_order_is_decided_in_this_method": false}, "notes_on_the_results": {"notes": ["The remaining notes are on the crystal's structure and ground state.", "The crystal's relaxation began in space group R3 with 69 atoms in the primitive cell, and didn't keep that symmetry.", "The magnetic order is undecided, since an order that lay near or below parallel spins in rougher runs has no final run on this structure."]}, "run_times": {"this_property": ["Our DFT code, r²SCAN single point with density of states, 2 runs (69 atoms, 3×3×3 k-mesh, 6×6×6 k-mesh for the density of states, spin-polarised): 21 to 59 min each on 16 vCPUs.", "Of these, the runs added for the analysis of the shells (methods run: r²SCAN) used 16 vCPU-hours.", "Of these, the runs added for the analysis of the band edges (methods run: r²SCAN) used 5.7 vCPU-hours.", "A calculation may also rest on runs that weren't added for it."]}}